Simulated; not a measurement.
{"material": "A free film of rock salt (Fm-3m) MgO with (100) faces, 7 layers of cations thick, in a 3×3 cell, at its crystal's own lattice, bare, doped with 1 × (1 Ca for Mg) in the cell", "series": ["A free film of rock salt (Fm-3m) MgO with (100) faces, 7 layers of cations thick, in a 3×3 cell, at its crystal's own lattice, bare, doped with 1 × (a dopant's neutral group) in the cell. What changes is the dopant."], "method": "Plane-wave PAW DFT in VASP 6.6.1, with static nuclei and a 600 eV cutoff, on a neutral periodic film of Mg62CaO63 with 14 Å of vacuum and a dipole correction. It was cut from the crystal's r²SCAN+rVV10 structure (indexed on a cell of 4.187, 4.187 and 4.187 Å at 90.0°, 90.0° and 90.0°), with a face of 8.882 × 8.882 Å at 90.0°. Energies are on a 1×2 k-mesh that is shifted off Γ. Levels are on a 2×2 one with Γ, which can miss a band's edge, and so are HSE06's energies, as differences from r²SCAN+rVV10's. One-shot HSE06 is HSE06's energy and levels on r²SCAN+rVV10's orbitals, without self-consistency. There is no vibrational energy, substrate or electrode. The cell has 63 cation sites, 9 in each layer, so the dopants aren't dilute. At each depth the learned potential PET-MAD, with an electrostatic term of ours, searched their sites and surroundings, from the undoped film's r²SCAN+rVV10 structure. The dopants stay in the named layers of cations, or for an anion beside them, and anything that only balances their charge may lie about a layer further. The middle is only 3 layers under a face's, so it isn't the bulk. r²SCAN+rVV10 relaxed the lowest few, with every atom free and steps from PET-MAD, and the other functionals' values are single points on the lowest that keeps the phase, or failing that the lowest. For the solution energy the undoped film takes up 1 cation of rock-salt CaO and gives off 1 cation of rock-salt MgO. By our own mark, a doped film keeps its phase if the bonds of the half of its cations that lie furthest from the dopants are, as vectors, within 0.16 Å of the undoped film's on average.", "known_errors": ["r²SCAN+rVV10's segregation energies, against 4 estimated from annealed surfaces (Y in ZrO2 and Al2O3, Ca in MgO and Mg in Al2O3): 143% off on average (our mark is 50%), and 3 are too large in size; 4 of 4 have the right sign. This missed our marks. Their trends across dopants, and the solution energies, are unchecked.", "The crystals' ionisation energies in HSE06, one-shot or self-consistent, against 9 from photoemission on oxides and GaN: 7% off on average (our mark is 10%), and 3 are too large in size; the changes between them are 71% off (mark 50%), and 24 of 27 go the right way. This missed our marks.", "A search with twice the effort, from another seed, found a lower form, by over 0.05 eV a cell, in 3 of 35 of the dopants' depths that keep their phase. The largest gain was 1.05 eV a cell, or 70% of their mean solution energy.", "In PBEsol, Quantum ESPRESSO's energies for each area differ from VASP's by 1.1% on average, in 82 of our bare films.", "On average over the 12 of our bare MgO films that had both, one-shot HSE06 differs from self-consistent HSE06 by 0.3% in the energy for each area, +0.18 eV (+3.1%) in the ionisation energy and +0.05 eV (+1.3%) in the gap.", "A dopant's own empty level may be further off. One-shot gaps are wider than self-consistent ones by 10% in TiO2, 32% in CeO2, and within 5% of them in our other compounds that had both.", "A doped film often has several nearly tied forms, and which is lowest can change the vacuum's step by 1 eV, or as much as its whole size."], "thickness_at_the_crystal's_density_nm": 1.47, "segregation_energy_eV_per_Ca": {"about": "The film's energy with the dopants there, over that with them in its middle.", "in the top layer": {"r²SCAN+rVV10": -1.107, "r²SCAN": -1.123, "PBEsol": -0.955, "LDA": -0.982, "one-shot HSE06": -1.096, "methods_agree_on_the_sign": "yes"}, "in the second layer": {"r²SCAN+rVV10": -0.05, "r²SCAN": -0.052, "PBEsol": -0.034, "LDA": -0.021, "one-shot HSE06": -0.037, "methods_agree_on_the_sign": "too close to tell"}}, "about_the_edges": "Against the vacuum beside each face. The film's own edges are its last filled and first empty levels, wherever in the film they lie.", "the_undoped_film's_own_edges_eV": {"r²SCAN+rVV10": {"top": {"ionisation_energy": 5.47, "electron_affinity": 1.21}, "bottom": {"ionisation_energy": 5.47, "electron_affinity": 1.21}, "gap": 4.26}, "one-shot HSE06": {"top": {"ionisation_energy": 6.25, "electron_affinity": 1.16}, "bottom": {"ionisation_energy": 6.25, "electron_affinity": 1.16}, "gap": 5.09}}, "about_the_sites": "Coordinations are Hoppe's effective ones, with their weighted bond lengths, and charges are Bader's.", "with_the_dopants": {"in the top layer": {"search": "PET-MAD relaxed 178 starts, of which 0 left the phase, and r²SCAN+rVV10 relaxed 1. Of PET-MAD's starts, 4 came from the forms that like dopants or hosts take.", "r²SCAN+rVV10_change_in_the_bonds_far_from_them_A": 0.0, "that_change_in_each_layer_from_the_top_A": [0.09, 0.02, 0.01, 0.0, 0.0, 0.0, 0.0], "solution_energy_eV_per_Ca": {"r²SCAN+rVV10": 0.014, "r²SCAN": 0.036, "PBEsol": 0.041, "LDA": -0.147, "one-shot HSE06": 0.037, "methods_agree_on_the_sign": "no"}, "change_from_the_undoped_film_in_the_top's_vacuum_over_the_bottom's_eV": {"r²SCAN+rVV10": -0.4, "r²SCAN": -0.4, "PBEsol": -0.38, "LDA": -0.38}, "the_film's_own_edges_eV": {"r²SCAN+rVV10": {"top": {"ionisation_energy": 5.07, "electron_affinity": 1.05}, "bottom": {"ionisation_energy": 5.46, "electron_affinity": 1.45}, "gap": 4.01}, "one-shot HSE06": {"top": {"ionisation_energy": 5.85, "electron_affinity": 1.02}, "bottom": {"ionisation_energy": 6.25, "electron_affinity": 1.41}, "gap": 4.84}}, "r²SCAN+rVV10_sites": [{"what": "Ca", "depth_under_the_top_layer_A": -0.39, "coordination": 4.7, "bond_A": 2.253, "bader_charge_e": 1.53}]}, "in the second layer": {"search": "PET-MAD relaxed 178 starts, of which 0 left the phase, and r²SCAN+rVV10 relaxed 1. Of PET-MAD's starts, 4 came from the forms that like dopants or hosts take.", "r²SCAN+rVV10_change_in_the_bonds_far_from_them_A": 0.0, "that_change_in_each_layer_from_the_top_A": [0.04, 0.05, 0.02, 0.01, 0.0, 0.0, 0.0], "solution_energy_eV_per_Ca": {"r²SCAN+rVV10": 1.071, "r²SCAN": 1.106, "PBEsol": 0.963, "LDA": 0.814, "one-shot HSE06": 1.096, "methods_agree_on_the_sign": "yes"}, "change_from_the_undoped_film_in_the_top's_vacuum_over_the_bottom's_eV": {"r²SCAN+rVV10": 0.03, "r²SCAN": 0.03, "PBEsol": 0.03, "LDA": 0.03}, "the_film's_own_edges_eV": {"r²SCAN+rVV10": {"top": {"ionisation_energy": 5.51, "electron_affinity": 1.24}, "bottom": {"ionisation_energy": 5.47, "electron_affinity": 1.2}, "gap": 4.27}, "one-shot HSE06": {"top": {"ionisation_energy": 6.3, "electron_affinity": 1.19}, "bottom": {"ionisation_energy": 6.26, "electron_affinity": 1.15}, "gap": 5.11}}, "r²SCAN+rVV10_sites": [{"what": "Ca", "depth_under_the_top_layer_A": 2.07, "coordination": 6.0, "bond_A": 2.217, "bader_charge_e": 1.46}]}, "in the middle": {"search": "PET-MAD relaxed 178 starts, of which 0 left the phase, and r²SCAN+rVV10 relaxed 1. Of PET-MAD's starts, 4 came from the forms that like dopants or hosts take.", "r²SCAN+rVV10_change_in_the_bonds_far_from_them_A": 0.01, "that_change_in_each_layer_from_the_top_A": [0.0, 0.01, 0.03, 0.05, 0.03, 0.01, 0.0], "solution_energy_eV_per_Ca": {"r²SCAN+rVV10": 1.121, "r²SCAN": 1.159, "PBEsol": 0.996, "LDA": 0.835, "one-shot HSE06": 1.133, "methods_agree_on_the_sign": "yes"}, "change_from_the_undoped_film_in_the_top's_vacuum_over_the_bottom's_eV": {"r²SCAN+rVV10": 0.0, "r²SCAN": 0.0, "PBEsol": 0.0, "LDA": 0.0}, "the_film's_own_edges_eV": {"r²SCAN+rVV10": {"top": {"ionisation_energy": 5.48, "electron_affinity": 1.21}, "bottom": {"ionisation_energy": 5.47, "electron_affinity": 1.21}, "gap": 4.27}, "one-shot HSE06": {"top": {"ionisation_energy": 6.26, "electron_affinity": 1.16}, "bottom": {"ionisation_energy": 6.26, "electron_affinity": 1.16}, "gap": 5.1}}, "r²SCAN+rVV10_sites": [{"what": "Ca", "depth_under_the_top_layer_A": 6.29, "coordination": 6.0, "bond_A": 2.208, "bader_charge_e": 1.46}]}}, "r²SCAN+rVV10_structure_with_the_dopants_in_the_top_layer": {"cell_A": [[8.882, 0.0, 0.0], [0.0, 8.882, 0.0], [0.0, 0.0, 27.0]], "fractional_positions": {"Ca": "0.5004 0.5006 0.7405", "O": "0.6758 0.6760 0.7280; 0.3250 0.3252 0.7280; 0.3250 0.6760 0.7280; 0.6758 0.3252 0.7280; 0.0004 0.0006 0.7265; 0.6672 0.0006 0.7261; 0.0004 0.3338 0.7261; 0.3336 0.0006 0.7261; 0.0004 0.6674 0.7261; 0.5003 0.5005 0.6488; 0.8335 0.5005 0.6481; 0.1672 0.5005 0.6481; 0.5003 0.1674 0.6481; 0.5003 0.8336 0.6481; 0.1666 0.1667 0.6476; 0.8341 0.1667 0.6476; 0.8342 0.8343 0.6476; 0.1665 0.8343 0.6476; 0.6669 0.6670 0.5707; 0.6669 0.3338 0.5707; 0.3337 0.6670 0.5707; 0.3337 0.3338 0.5707; 0.0003 0.3341 0.5705; 0.6667 0.0004 0.5705; 0.3339 0.0004 0.5705; 0.0003 0.6668 0.5705; 0.0003 0.0004 0.5702; 0.5002 0.5004 0.4931; 0.5002 0.8336 0.4930; 0.5002 0.1671 0.4930; 0.1669 0.5004 0.4930; 0.8334 0.5004 0.4930; 0.8334 0.8336 0.4930; 0.1669 0.8336 0.4930; 0.1670 0.1671 0.4930; 0.8334 0.1671 0.4930; 0.0001 0.0003 0.4155; 0.3334 0.0003 0.4155; 0.6667 0.0003 0.4155; 0.0001 0.6670 0.4155; 0.0001 0.3337 0.4155; 0.3334 0.3337 0.4155; 0.3334 0.6670 0.4155; 0.6667 0.3337 0.4155; 0.6667 0.6670 0.4155; 0.8333 0.1670 0.3381; 0.1667 0.8337 0.3381; 0.8333 0.8337 0.3381; 0.1667 0.1670 0.3381; 0.5000 0.8337 0.3381; 0.5000 0.1670 0.3381; 0.1667 0.5004 0.3381; 0.8333 0.5004 0.3381; 0.5000 0.5004 0.3381; 0.9999 0.0003 0.2595; 0.6666 0.0003 0.2595; 0.9999 0.3337 0.2595; 0.9999 0.6670 0.2595; 0.3333 0.0003 0.2595; 0.6666 0.3337 0.2595; 0.6666 0.6670 0.2595; 0.3333 0.3337 0.2595; 0.3333 0.6670 0.2595", "Mg": "0.1652 0.1654 0.7246; 0.8356 0.1654 0.7246; 0.8356 0.8358 0.7246; 0.1651 0.8358 0.7246; 0.5004 0.1628 0.7242; 0.5004 0.8385 0.7242; 0.1626 0.5006 0.7242; 0.8382 0.5006 0.7242; 0.3344 0.6665 0.6490; 0.6663 0.6665 0.6489; 0.6663 0.3345 0.6489; 0.3344 0.3345 0.6489; 0.0003 0.3330 0.6478; 0.3328 0.0005 0.6478; 0.6679 0.0005 0.6478; 0.0003 0.6680 0.6478; 0.0003 0.0005 0.6474; 0.5003 0.5004 0.5710; 0.5003 0.1675 0.5706; 0.8332 0.5004 0.5706; 0.1674 0.5004 0.5706; 0.5003 0.8333 0.5705; 0.8334 0.1673 0.5704; 0.1672 0.1673 0.5704; 0.1672 0.8335 0.5704; 0.8334 0.8335 0.5704; 0.3337 0.3338 0.4931; 0.3337 0.6669 0.4931; 0.6667 0.3339 0.4931; 0.6667 0.6669 0.4931; 0.3336 0.0004 0.4930; 0.6667 0.0004 0.4930; 0.0002 0.3338 0.4930; 0.0002 0.6669 0.4930; 0.0002 0.0004 0.4930; 0.5001 0.5003 0.4155; 0.1668 0.1671 0.4155; 0.8334 0.1671 0.4155; 0.1668 0.8336 0.4155; 0.8334 0.8336 0.4155; 0.1668 0.5004 0.4155; 0.5001 0.1671 0.4155; 0.5001 0.8336 0.4155; 0.8334 0.5003 0.4155; 0.0000 0.0004 0.3378; 0.3334 0.0004 0.3378; 0.0000 0.3337 0.3378; 0.0000 0.6670 0.3378; 0.6667 0.0004 0.3378; 0.3334 0.3337 0.3378; 0.3334 0.6670 0.3378; 0.6667 0.3337 0.3378; 0.6667 0.6670 0.3378; 0.8333 0.8337 0.2611; 0.8333 0.1670 0.2611; 0.1666 0.8337 0.2611; 0.1666 0.1670 0.2611; 0.8333 0.5003 0.2611; 0.1666 0.5003 0.2611; 0.5000 0.8337 0.2611; 0.5000 0.1670 0.2611; 0.5000 0.5003 0.2611"}}, "run_times": ["a crystal's r²SCAN+rVV10 relaxation in VASP, with steps from PET-MAD, 2 runs (2 atoms): 89 to 160 s each on 8 vCPUs (AMD EPYC).", "a search of the faces with the learned potential PET-MAD, 4 runs (14 to 126 atoms): 60 to 1,015 s each on 16 vCPUs (AMD EPYC, Intel Xeon).", "a film's r²SCAN+rVV10 relaxation in VASP, with steps from PET-MAD (14 atoms): 267 s on 8 vCPUs (AMD EPYC).", "a film's r²SCAN+rVV10 relaxation in VASP, with steps from PET-MAD, 4 runs (126 atoms): 692 to 1,150 s each on 32 vCPUs (AMD EPYC).", "a search of the dopants' sites with the learned potential PET-MAD, 6 runs (126 atoms): 98 to 175 s each on 32 vCPUs (AMD EPYC, Intel Xeon).", "a search of the dopants' sites with the learned potential PET-MAD, 3 runs (126 atoms): 54 to 64 s each on 8 vCPUs (AMD EPYC).", "a film's single points in VASP, in r²SCAN+rVV10, r²SCAN, PBEsol and the LDA, with Bader's charges by critic2, 4 runs (126 atoms): 1,441 to 1,753 s each on 32 vCPUs (AMD EPYC).", "a film's one-shot HSE06 single point in VASP, after one in r²SCAN+rVV10, 4 runs (126 atoms): 1,161 to 1,923 s each on 32 vCPUs (AMD EPYC, Intel Xeon).", "a crystal's single points in VASP, in r²SCAN+rVV10, r²SCAN, PBEsol and the LDA, with Bader's charges by critic2 (18 atoms): 185 s on 16 vCPUs (AMD EPYC).", "a crystal's one-shot HSE06 single point in VASP, after one in r²SCAN+rVV10 (18 atoms): 142 s on 16 vCPUs (AMD EPYC).", "a crystal's single points in VASP, in r²SCAN+rVV10, r²SCAN, PBEsol and the LDA, with Bader's charges by critic2, 2 runs (2 atoms): 101 to 153 s each on 8 vCPUs (AMD EPYC).", "a crystal's one-shot HSE06 single point in VASP, after one in r²SCAN+rVV10, 2 runs (2 atoms): 71 to 95 s each on 8 vCPUs (AMD EPYC)."]}